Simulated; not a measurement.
{"formula": "K4OBr2", "space_group": "I4/mmm", "property": "electric field gradients and quadrupole couplings", "method": {"name": "r²SCAN+rVV10", "program": "dft", "known_error": "In our tests on 74 crystals, 83 quadrupole couplings of various elements lay typically 10% from the measured ones, and within 25% four times in five, though small ones can be far off."}, "notes": ["The gradients are for atoms at rest. Vzz is the tensor's principal value of largest size. A coupling is the size of eQVzz/h, for the isotope's tabulated quadrupole moment Q (Stone, IAEA, INDC(NDS)-0833, 2021). A site's number counts its element's sites in the structure's order.", "The remaining notes are on the crystal's structure and ground state.", "The gap in r²SCAN+rVV10 is typically 20 to 30% too narrow, by our tests."], "values": {"sites": {"K1": {"Vzz_1e21_V_per_m2": -9.53, "asymmetry": 0.07, "isotope": "39K", "quadrupole_coupling_size_MHz": 13.9, "highest_NQR_line_MHz": 6.96}, "K2": {"Vzz_1e21_V_per_m2": -5.14, "asymmetry": 0.0, "isotope": "39K", "quadrupole_coupling_size_MHz": 7.5, "highest_NQR_line_MHz": 3.75}, "O": {"Vzz_1e21_V_per_m2": 1.14, "asymmetry": 0.0, "isotope": "17O", "quadrupole_coupling_size_MHz": 0.708, "highest_NQR_line_MHz": 0.212}, "Br": {"Vzz_1e21_V_per_m2": -2.07, "asymmetry": 0.0, "Vzz_axis": "along c (towards a neighbouring K)", "isotope": "79Br", "quadrupole_coupling_size_MHz": 15.4, "highest_NQR_line_MHz": 7.72}}}, "structure": {"cell": {"a": 5.092, "c": 16.386}, "sites": [["K", "4c", 0, 0.5, 0], ["K", "4e", 0, 0, 0.1551], ["O", "2a", 0, 0, 0], ["Br", "4e", 0, 0, 0.356]], "relaxed_in": "r²SCAN+rVV10", "starting_structure": "a measured one from the Crystallography Open Database"}, "ground_state": {"method": "r²SCAN+rVV10", "program": "dft", "energy_above_hull_meV_per_atom": 2, "magnetic_order": "none"}, "notes_on_the_results": {"notes": ["By Löwdin's projections, Br's p orbital along the axis of Vzz holds 1.92 electrons, and the two across it 1.92 each on average. These counts move charge from anions to cations, so they compare only between sites with like neighbours, and to about 0.03 electron. In our tests an imbalance of under 0.2 electron followed the gradient poorly."]}, "run_times": {"this_property": ["r²SCAN+rVV10 single point with electric field gradients (7 atoms, 200 k-points): 11 s on 4 vCPUs (AMD EPYC).", "r²SCAN+rVV10 single point (7 atoms, 200 k-points): 15 s on 4 vCPUs (AMD EPYC).", "Together these used 1.7 vCPU-minutes."]}}